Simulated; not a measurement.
{"formula": "CaTa4O11", "space_group": "P6_322", "property": "each d shell's own U and V, and the gap and moments with them", "method": {"name": "linear response for U and V, starting from the crystal as relaxed in r²SCAN", "program": "dft", "settings": {"element": "Ta"}, "run_in": "PBEsol+U+V", "as_run": ["The DFT code calculated U and V by linear response in PBEsol, without spin and with no atom moved, and repeated that until they were self-consistent."], "by_quantity": ["band gap: PBEsol with its own U and V"], "in_general": "U, the repulsion within a d shell, and V, that with the ligands' p shells, come from their occupations' response to shifted levels, self-consistently in PBEsol, on the ground state's structure and magnetic order. A U belongs to its functional and orbitals, here the 2+ ions'. Gaps missed measured ones by 0.7 eV on average. A 3d oxide's valence top can be falsely O p, as in LiCoO₂. The DFT code calculates the states, their responses and each U and V. Our own scripts take means, gaps and orbitals' shares from its outputs, and the middle of any V that it gives only as a range.", "caveats": ["U and V are calculated, but the orbitals on which they act were chosen here partly for giving gaps nearer to some measured ones, perhaps including this crystal's."]}, "notes": ["The DFT code calculated U and V by linear response in PBEsol, without spin and with no atom moved, and repeated that until they were self-consistent."], "values": {"mean_U_by_linear_response_in_eV": 3.82, "mean_V_to_the_ligands_by_linear_response_in_eV": 1.07, "band_gap_by_PBEsol+U+V_in_eV": 4.37, "largest_moment_of_an_atom_by_PBEsol+U+V_in_μB": 0, "d_share_of_the_valence-band_top_by_PBEsol+U+V_in_%": 1}, "structure": {"cell": {"a": 6.222, "c": 12.287}, "sites": [["Ca", "2c", "1/3", "2/3", 0.25], ["Ta", "2d", "1/3", "2/3", 0.75], ["Ta", "6g", 0.6414, 0, 0], ["O", "4f", "1/3", "2/3", 0.034], ["O", "6g", 0.2457, 0, 0], ["O", "12i", 0.0545, 0.4343, 0.6557]], "relaxed_in": "r²SCAN", "starting_structure": "a measured one from the Crystallography Open Database"}, "notes_on_the_results": {"notes": ["U: Ta1 3.93 and Ta2 3.79 eV. V: Ta–O 1.18 eV at 1.96 Å and 0.67 eV at 2.46 Å, with 0.97 to 1.22 eV at lengths between.", "Raising the d levels of one Ta atom drives electrons out of its shell at 0.331 per eV with the potential held, and at 0.162 once the other electrons have responded, on average over the Ta atoms. U is roughly the difference of those two rates' reciprocals.", "Occupations of the natural d orbitals, out of 1: Ta1, 2.63 electrons, 0.33 × 2, 0.23 × 2, 0.20 of each spin; Ta2, 2.63 electrons, 0.33, 0.30, 0.23 × 3 of each spin.", "Band gap: U and V give 4.37 eV, the same U alone gives 4.10 eV, and plain PBEsol gives 3.60 eV.", "Within 0.3 eV of the k-mesh's band edges, the valence band is 97% O p, and the conduction band 85% Ta d and 11% O p. Here d is counted on the 2+ ions' orbitals."]}, "run_times": {"this_calculation": ["PBEsol+U+V self-consistent Hubbard parameters by DFPT with ground states and bands (32 atoms, 4 k-points, 4-point q-mesh): 7.0 min on 16 vCPUs (AMD EPYC)."]}}